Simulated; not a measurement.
{"material": "amorphous Ge₃₂As₂₃Se₄₅", "family": "chalcogenide glasses", "design": {"Ge": 32, "As": 23, "Sb": 0, "Si": 0, "Ga": 0, "chalcogens": {"Se": 100}}, "nominal_atomic_percent": {"Ge": 32, "As": 23, "Se": 45.0}, "method": "A learned potential (a NEP fitted to r²SCAN-D3) cooled 16 melts of about 400 atoms from 1400 K at 0.5 K/ps in LAMMPS. The melts were cooled under 0.1 GPa, which was then released. The densities and neighbours are the potential's, at 300 K, over the 16 that stayed amorphous. The mean coordination counts an atom's neighbours, which lie within 1.18 times the sum of the covalent radii. The neighbours are counted in the same way. The rest are means over small cells, which the potential quenched faster. r²SCAN-D3 in the DFT code relaxed the atoms without spin, in a cell whose volume the potential had set, and HSE06 was run on the result. A gap lies between a cell's highest filled and lowest empty levels at Γ. The gap without tail states leaves about four orbitals per hundred atoms out of each band. The formation energy is from the elements' crystals, with no correction. The quench is many orders of magnitude faster than any real melt's, and the glass has no hydrogen or pores, so a deposited film may be denser or lighter. This composition may crystallise or unmix when it is really melted. In tests r²SCAN-D3 lowered the potential's resting cells by 20 to 75 meV/atom, so the potential's structures are approximate.", "check_against_measurements": {"summary": "This method's density was compared with 44 bulk chalcogenide glasses. It was 5% low on average and 12% low at worst, and a change between any two was off by 4.4% (root mean square). Between like glasses of one series it did no better than keeping the volume of an atom constant. The error follows the composition, for a reason that is unchecked. Ge–As–Se glasses with at most 25% Ge and at least 60% Se were 6 to 10% too light and GeS₂ 12%, while selenides with 33 to 40% Ge were within 2%, glasses with Ga within about 3%, and tellurides 0 to 5% too light. The number density is the same quantity over the known mean mass, so it has the same errors. No deposited film was compared, and nor was any gap, formation energy or coordination number.", "properties": {"density": {"bar": "met", "least_change_taken_as_resolved": "13%"}, "number density": {"bar": "met", "least_change_taken_as_resolved": "13%"}}}, "density_g_per_cm3": {"mean": 4.478, "standard_error": 0.01}, "atoms_per_nm3": {"mean": 35.478, "standard_error": 0.077}, "mean_coordination": {"mean": 2.89, "standard_error": 0.004}, "formation_energy_ev_per_atom": {"mean": -0.074, "standard_error": 0.004}, "r2scan_gap_ev": {"mean": 0.52, "standard_error": 0.093}, "r2scan_gap_without_tail_states_ev": {"mean": 1.403, "standard_error": 0.052}, "hse06_gap_ev": {"mean": 0.816, "standard_error": 0.11}, "hse06_gap_without_tail_states_ev": {"mean": 1.804, "standard_error": 0.061}, "each_glass_density_g_per_cm3": [4.456, 4.482, 4.519, 4.506, 4.506, 4.421, 4.477, 4.527, 4.536, 4.44, 4.48, 4.42, 4.511, 4.478, 4.473, 4.416], "neighbours": {"As": {"As": {"number": 1.418, "distance_angstrom": 2.506}, "Ge": {"number": 1.075, "distance_angstrom": 2.5}, "Se": {"number": 0.572, "distance_angstrom": 2.434}}, "Ge": {"As": {"number": 0.772, "distance_angstrom": 2.5}, "Ge": {"number": 0.413, "distance_angstrom": 2.548}, "Se": {"number": 2.616, "distance_angstrom": 2.439}}, "Se": {"As": {"number": 0.292, "distance_angstrom": 2.434}, "Ge": {"number": 1.86, "distance_angstrom": 2.439}, "Se": {"number": 0.001, "distance_angstrom": 2.8}}}, "small_cells": {"asked": 6, "relaxed": 6, "with_hse06": 6, "whose_relaxation_ended_early": 0, "with_crystalline_order": 0}, "run_times": ["a learned potential's quench at 0.5 K/ps in LAMMPS, 4 melts to a run, 4 runs (400 atoms): 7,285 to 7,325 s each on 4 vCPUs (AMD EPYC).", "a learned potential's quench of 6 small cells in LAMMPS (78 atoms): 209 s on 4 vCPUs (AMD EPYC).", "r²SCAN-D3 relaxation, 6 runs (78 to 79 atoms): 127 to 245 s each on 16 vCPUs (Intel Xeon).", "r²SCAN-D3 single point, 6 runs (78 to 79 atoms): 18 to 40 s each on 16 vCPUs (Intel Xeon).", "HSE06 single point, 6 runs (78 to 79 atoms): 252 to 390 s each on 16 vCPUs (Intel Xeon)."]}